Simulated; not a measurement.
{"formula": "Rb2CaFeF6", "space_group": "I4/mmm", "property": "refractive index and optical absorption", "method": {"name": "r²SCAN+U by independent particles, moved to HSE06's gap, without excitons, local fields, phonons or spin–orbit coupling", "program": "dft", "known_error": "We have no test on magnets, and in our tests on 54 other crystals with direct gaps over 1.2 eV, it missed the refractive index measured below the gap by 3% on average."}, "notes": ["In a magnet one shift for all transitions is crude, and those within an ion's own shell, which colour many such crystals, are missing.", "The onsets share the error of HSE06's gap. In our tests on 44 magnetic insulators of 3d metals, HSE06 missed the measured gap, mostly an edge of absorption, by 0.7 eV on average, and was usually too wide.", "Coordinates of k are in the reciprocal axes of the conventional cell.", "The remaining notes are on the crystal's structure and ground state.", "In our tests on five chlorides and bromides, the gap in r²SCAN with a U was up to 1.5 eV too narrow. We have tested no fluoride, whose gap may be several eV too narrow.", "r²SCAN+U can choose the wrong magnetic order, or give one to a crystal that really has none."], "caution": "Some of these results are doubtful; see the notes after them.", "values": {"refractive_index_at_long_wavelengths": 1.49, "electronic_permittivity": 2.22, "refractive_index_at_589_nm": 1.5, "birefringence_at_long_wavelengths": 0.002, "birefringence_at_589_nm": 0.002, "abbe_number": 84, "onset_of_direct_absorption_at_1_per_μm_eV": 6.72, "onset_above_band_gap_eV": 2.76, "onset_of_direct_absorption_at_10_per_μm_eV": 8.51, "direct_absorption_at_589_nm_per_μm": 0, "efficiency_of_an_ideal_solar_cell_0.5_μm_thick_by_direct_absorption_percent": 0.0}, "structure": {"cell": {"a": 6.134, "c": 8.501}, "sites": [["Rb", "4d", 0, 0.5, 0.25], ["Ca", "2a", 0, 0, 0], ["Fe", "2b", 0, 0, 0.5], ["F", "4e", 0, 0, 0.263], ["F", "8h", 0.2562, 0.2562, 0]], "relaxed_in": "r²SCAN+U (U = 2.5 eV on Fe)", "starting_structure": "a calculated one from the Alexandria database"}, "ground_state": {"method": "r²SCAN+U", "program": "dft", "energy_above_hull_meV_per_atom": 0, "magnetic_order": "ferromagnetic", "kind_of_order_is_decided_in_this_method": false}, "notes_on_the_results": {"notes": ["Every transition is moved up by 0.60 eV, which makes the least direct gap 4.17 eV, as in HSE06. The band gap in HSE06 is 3.95 eV, and without a phonon or the flip of a spin nothing is absorbed between the two.", "The transition across r²SCAN+U's least direct gap, at the zone-boundary point k = (0.5, 0.5, 0), is forbidden or nearly so: its Kane energy 2|p|²/m is under 0.01 eV. No transition at that point up to 3.0 eV higher has a mean Kane energy of 1 eV.", "Direct absorption that is under 1 per μm, but can still matter in a thick piece, begins at the least direct gap of 4.17 eV.", "Some polarisation reaches 1 per μm at 6.71 eV, but from 7.03 to 7.89 eV none does, and only at 8.26 eV do they all. By axis, it is first reached at 6.71 eV across c and 8.26 eV along c. In between, the strongest absorption falls back to 0.54 per μm, at 7.41 eV.", "Up to 11 eV, the mean ε₂, smoothed by 0.1 eV, has peaks of 0.14 at 6.8 eV and 1.0 at 9.0 eV.", "A weaker band lies below the main absorption, and the onset at 1 per μm may be either's.", "The remaining notes are on the crystal's structure and ground state.", "The magnetic order is undecided, since the lowest states are too close to rank with confidence.", "The gap depends on the order: in r²SCAN+U and on the same k-points, another state, with opposed spins and no net moment, has a gap that is 0.10 eV wider."]}, "run_times": {"this_property": ["HSE06 single point with band energies (10 atoms, 3×3×3 k-mesh, bands at 4 k-points, spin-polarised): 15 s on 16 vCPUs (Intel Xeon).", "r²SCAN+U single point with independent-particle optics (10 atoms, 6×6×6 k-mesh, 89 bands, k·p interpolation between the k-points, spin-polarised): 87 s on 4 vCPUs (Intel Xeon).", "r²SCAN+U single point with independent-particle optics (10 atoms, 6×6×6 k-mesh, 1 k-point for the optics, 29 empty bands, spin-polarised): 53 s on 4 vCPUs (Intel Xeon).", "Together these used 13 vCPU-minutes."]}}